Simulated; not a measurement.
{"formula": "MgTiSiO5", "space_group": "Cc", "property": "Pockels effect", "method": {"name": "r²SCAN perturbation theory for χ⁽²⁾, the Raman tensors, the Born charges and the vibrations at Γ, in a clamped cell at 0 K and at low optical frequency", "program": "The DFT code, with our own scripts for combining those by Veithen, Gonze and Ghosez's formula", "known_error": "In our tests on ten bulk crystals with gaps over 1.5 eV in r²SCAN, a main entry was typically 16% from the measured one and 0.6 to 1.3 times it, but three or four times off against films of AlN and GaN, and other entries were rougher."}, "notes": ["r is in Voigt's notation, with x along a, y along b and z normal to both. Symmetry gives the entries that aren't listed, and all change sign in the inverted crystal.", "Each largest value is over all polarisations of the light and directions of the field. The field's sense, which isn't given, is the one that makes r positive, and its parts' signs follow that.", "A field E changes the refractive index n by −n³rE/2.", "The electrons' and the ions' parts are given for the six largest entries only.", "The remaining notes are on the crystal's structure and ground state.", "In a wide-gap oxide of Ti, V, Nb, Ta, Mo or W, the gap in r²SCAN is typically 0 to 15% below the measured edge of absorption, by our tests."], "caution": "The crystal's structure or ground state is in some doubt; see the notes after the results.", "values": {"largest_r_pm_per_V": 111, "largest_n3r_pm_per_V": 995, "largest_n3r_over_the_permittivity_along_the_field_pm_per_V": 16.8, "of_the_largest_r": {"light_polarised": "along c", "field": "at θ = 23° from z and φ = 180° from x", "electrons_part_pm_per_V": 2.81, "ions_part_pm_per_V": 108.0, "clamped_permittivity_along_the_field": 90.2, "vibrations_that_give_most": [{"frequency_cm-1": 101, "part_pm_per_V": 88.3, "kinetic_energy": "58% on Ti and 34% on O"}, {"frequency_cm-1": 154, "part_pm_per_V": 11.5, "kinetic_energy": "38% on O, 38% on Ti and 19% on Mg"}]}, "of_the_largest_n3r_over_the_permittivity": {"light_polarised": "along c", "field": "at θ = 71° from z and φ = −101° from x", "refractive_index": 2.081, "r_pm_per_V": 41.2, "electrons_part_pm_per_V": 1.06, "ions_part_pm_per_V": 40.2, "clamped_permittivity_along_the_field": 22.1, "vibrations_that_give_most": [{"frequency_cm-1": 101, "part_pm_per_V": 32.9, "kinetic_energy": "58% on Ti and 34% on O"}, {"frequency_cm-1": 154, "part_pm_per_V": 4.36, "kinetic_energy": "38% on O, 38% on Ti and 19% on Mg"}]}, "r_pm_per_V": {"r33": -82.0, "r53": 38.3, "r31": 33.1, "r13": -27.9, "r51": -17.7, "r11": 11.6, "r23": -8.8, "r21": 1.73, "r42": -1.5, "r62": -0.38}, "electrons_parts_pm_per_V": {"r33": -2.1, "r53": 0.83, "r31": 0.8, "r13": -0.84, "r51": -0.78, "r11": 0.09}, "ions_parts_pm_per_V": {"r33": -79.9, "r53": 37.5, "r31": 32.3, "r13": -27.1, "r51": -17.0, "r11": 11.5}, "refractive_indices_for_light_polarised": {"along b": 1.901, "at θ = 71° from z and φ = 0° from x": 1.933, "at θ = 19° from z and φ = 180° from x": 2.083}}, "structure": {"cell": {"a": 6.817, "b": 8.139, "c": 7.076, "beta": 115.12}, "sites": [["Mg", "4a", 0, 0.1771, 0], ["Ti", "4a", 0.0668, 0.5108, 0.3018], ["Si", "4a", 0.0835, 0.1583, 0.5641], ["O", "4a", 0.0221, 0.2549, 0.7336], ["O", "4a", 0.0647, 0.4149, 0.0656], ["O", "4a", 0.1728, 0.2883, 0.4447], ["O", "4a", 0.2486, 0.0078, 0.681], ["O", "4a", 0.3795, 0.447, 0.901]], "relaxed_in": "r²SCAN", "starting_structure": "a calculated one from the Alexandria database"}, "ground_state": {"method": "r²SCAN", "program": "dft", "energy_above_hull_meV_per_atom": 62, "magnetic_order": "none"}, "notes_on_the_results": {"notes": ["The electrons' response keeps r²SCAN's own gap, which is about 3.5 eV on its k-mesh, though a mesh can miss the band edges. The cell is clamped, as above its acoustic resonances, so the part that a piezoelectric strain adds is left out.", "The product n³r is largest for about the same light and field as r.", "The remaining notes are on the crystal's structure and ground state.", "The crystal's relaxation moved far from the starting structure."]}, "run_times": {"this_property": ["r²SCAN DFPT Raman tensors and χ⁽²⁾ with their ground state (16 atoms, 3×3×3 k-mesh, 100-point k-mesh for the density and further k-points of its own for the field's response): 2.3 min on 16 vCPUs (Intel Xeon).", "r²SCAN DFPT Γ-point phonons, permittivity and Born charges with their ground state (16 atoms, 63 k-points, further k-points of its own for the field's response): 73 s on 16 vCPUs (Intel Xeon).", "r²SCAN DFPT Γ-point phonons with their ground state (16 atoms, 245 k-points): 88 s on 16 vCPUs (Intel Xeon).", "Together these used 80 vCPU-minutes."]}}